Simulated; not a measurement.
{"formula": "AgZnF3", "space_group": "Pm-3m", "property": "Seebeck coefficient against doping and temperature", "of": {"carriers": "holes"}, "method": {"name": "Boltzmann equation at a constant relaxation time, on r²SCAN's bands with spin–orbit coupling", "program": "The DFT code and BoltzTraP2 26.3.1"}, "notes": ["BoltzTraP2 interpolated the bands from 115 k-points that symmetry leaves distinct, and misses further points near the edges by about 1 meV.", "Each mass is that of one parabolic band with as many holes and the same conductivity or Seebeck coefficient.", "While one sign of carrier conducts, the coefficient depends on how the relaxation time changes with energy, and not on its length. The second set of values has scattering in proportion to the density of states, which in doped crystals missed measurements by more, nearly always falling short, and sometimes had the wrong sign.", "Doping only moves the Fermi level in the static crystal's bands, which is crude at 10²¹ per cm³. Phonon drag and polarons are left out, and whether the crystal can be so doped or so heated isn't calculated.", "The remaining notes are on the crystal's structure and ground state.", "A real form can lie above another if it is made at high pressure or temperature. DFT can also misrank two forms, as r²SCAN puts rutile above anatase, and hcp Co above bcc.", "r²SCAN puts Cu's and Ag's filled d levels too high, so such a compound's gap is typically 1 to 2 eV too narrow, and can close."], "caution": "Some of these results are doubtful; see the notes after them.", "structure": {"cell": {"a": 3.984}, "sites": [["Ag", "1a", 0, 0, 0], ["Zn", "1b", 0.5, 0.5, 0.5], ["F", "3c", 0, 0.5, 0.5]], "relaxed_in": "r²SCAN", "starting_structure": "a calculated one from the Materials Project"}, "values": {"net_doping_per_cm3": [1e+18, 1e+19, 1e+20, 1e+21], "seebeck_coefficient_microvolt_per_K": {"300 K": [728, 530, 332, 135], "600 K": [786, 588, 389, 192], "900 K": [835, 636, 438, 243]}, "seebeck_coefficient_with_scattering_by_density_of_states_microvolt_per_K": {"300 K": [725, 526, 329, 135], "600 K": [770, 571, 373, 170], "900 K": [801, 603, 404, 204]}, "conductivity_over_relaxation_time_1e18_per_ohm_m_s": {"300 K": [0.021, 0.21, 2.1, 21], "600 K": [0.018, 0.18, 1.8, 18], "900 K": [0.013, 0.13, 1.3, 12]}, "fermi_level_below_the_valence_band_top_eV": {"300 K": [-0.16, -0.1, -0.04, 0.04], "600 K": [-0.37, -0.25, -0.13, 0.0], "900 K": [-0.61, -0.43, -0.25, -0.06]}, "conductivity_mass_in_electron_masses": {"300 K": [1.4, 1.4, 1.4, 1.4], "600 K": [1.5, 1.5, 1.5, 1.6], "900 K": [2.1, 2.1, 2.1, 2.3]}, "seebeck_mass_in_electron_masses": {"300 K": [6.2, 6.2, 6.1, 5.3], "600 K": [4.8, 4.8, 4.8, 4.5], "900 K": [4.7, 4.7, 4.7, 4.6]}, "highest_power_factor_over_relaxation_time_1e10_W_per_m_K2_s": {"300 K": 39, "600 K": 64, "900 K": 73}, "doping_at_that_power_factor_per_cm3": {"300 K": 7e+20, "600 K": 1e+21, "900 K": 1e+21}, "seebeck_coefficient_at_that_power_factor_microvolt_per_K": {"300 K": 171, "600 K": 192, "900 K": 243}, "gap_of_these_bands_eV": 2.03}, "ground_state": {"method": "r²SCAN", "program": "dft", "energy_above_hull_meV_per_atom": 33, "magnetic_order": "none"}, "notes_on_the_results": {"notes": ["The bands have a gap of 2.03 eV, against a gap of 2.04 eV without spin–orbit coupling.", "Within 0.3 eV of their top, the valence bands have maxima at R (one valley, shared by 2 bands), at M (3 valleys, 0.20 eV lower) and at X (3 valleys, 0.22 eV lower). Valleys with a barrier of under 15 meV between them count as one.", "The highest power factor is sought among the dopings of 10¹⁷ to 10²¹ per cm³ that give the coefficient the carriers' own sign, and leave the Fermi level within 0.5 eV of the gap. At 600 and 900 K it is still rising at one of those limits.", "The remaining notes are on the crystal's structure and ground state.", "The crystal lies 33 meV per atom above another structure of this formula, one built by analogy in space group R-3c."], "on_the_method": {"known_error": "In our only tests with gaps over 1 eV in r²SCAN, on three oxides and TiCoSb, whose gaps reach 2.2 eV, it fell short of all 14 measured coefficients, typically by a third."}}, "run_times": {"this_property": ["r²SCAN+SOC single point with band energies, 3 runs (5 atoms, 128 k-points): from 9 s (bands at 26 k-points) to 13 s (bands at 89 k-points) on 4 vCPUs (AMD EPYC), summing to 33 s.", "BoltzTraP2, band interpolation and Boltzmann transport (5 atoms, 8 bands, 115 irreducible k-points): 7 s on 4 vCPUs (AMD EPYC).", "BoltzTraP2, band interpolation and search for valleys (5 atoms, 8 bands, 115 irreducible k-points): 2 s on 4 vCPUs (AMD EPYC).", "Together these used 2.8 vCPU-minutes."]}}